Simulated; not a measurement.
{"formula": "CsAlO2", "space_group": "Fd-3m", "property": "infrared spectrum", "method": {"name": "r²SCAN, from the harmonic vibrations at Γ and the Born charges", "program": "dft", "known_error": "In our tests of r²SCAN on 200 measured infrared and Raman lines of 41 crystals, half of the frequencies were within 1.6% and nine in ten within 7%, soft ones worst, but no intensity was compared with a measurement."}, "notes": ["Only a few kinds of bond are examined in naming a mode's motion, so it may also stretch others.", "The lines are at their harmonic, transverse frequencies. Stability away from Γ wasn't calculated. Intensities are areas, averaged over directions and for a mole of the formula as it's written. A relative one has the largest as 100, and is null where symmetry forbids the line. Only the main shares of the kinetic energy are given.", "The remaining notes are on the crystal's structure and ground state.", "The gap in r²SCAN is typically 20 to 30% too narrow, by our tests."], "values": {"infrared_active_lines": 3, "strongest_line_cm-1": 855, "its_intensity_km_per_mol": 1353, "total_intensity_km_per_mol": 2309, "highest_polar_longitudinal_frequency_cm-1": 924, "lines": [{"frequency_cm-1": 71, "symmetry": "T2u", "relative_intensity": null, "raman_active": false, "kinetic_energy": "O 100%"}, {"frequency_cm-1": 89, "symmetry": "T1u", "relative_intensity": 15, "raman_active": false, "kinetic_energy": "O 43%, Cs 30%, Al 26%"}, {"frequency_cm-1": 101, "symmetry": "T2g", "relative_intensity": null, "raman_active": true, "kinetic_energy": "Cs 100%"}, {"frequency_cm-1": 314, "symmetry": "Eu", "relative_intensity": null, "raman_active": false, "kinetic_energy": "O 100%"}, {"frequency_cm-1": 391, "symmetry": "T1u", "relative_intensity": 56, "raman_active": false, "kinetic_energy": "O 64%, Al 36%"}, {"frequency_cm-1": 568, "symmetry": "T2g", "relative_intensity": null, "raman_active": true, "kinetic_energy": "Al 100%"}, {"frequency_cm-1": 855, "symmetry": "T1u", "relative_intensity": 100, "raman_active": false, "kinetic_energy": "O 76%, Al 24%", "motion": "stretches Al–O"}, {"frequency_cm-1": 902, "symmetry": "A2u", "relative_intensity": null, "raman_active": false, "kinetic_energy": "O 100%", "motion": "stretches Al–O"}]}, "structure": {"origin_choice": 2, "cell": {"a": 8.126}, "sites": [["Cs", "8a", 0.125, 0.125, 0.125], ["Al", "8b", 0.375, 0.375, 0.375], ["O", "16d", 0.5, 0.5, 0.5]], "relaxed_in": "r²SCAN", "starting_structure": "a measured one from the Crystallography Open Database"}, "ground_state": {"method": "r²SCAN", "program": "dft", "energy_above_hull_meV_per_atom": 0, "magnetic_order": "none"}, "notes_on_the_results": {"notes": ["By symmetry, the optical modes are 2T2g, seen in Raman spectra alone; 3T1u, seen in infrared spectra alone; and A2u + Eu + T2u, seen in neither.", "The Born charges, as means over directions and each element's atoms, are 1.38 for Cs, 2.60 for Al and −1.99 for O. A line's dipole needn't follow from the mean Born charges, since their principal values run from −2.64 to −1.67 for O. A flat surface's strongest phonon polariton, at which the permittivity is −1, lies at 906 cm⁻¹."]}, "run_times": {"this_property": ["r²SCAN DFPT Γ-point phonons, permittivity and Born charges with their ground state (8 atoms, 4×4×4 k-mesh, further k-points of its own for the field's response): 41 s on 4 vCPUs (Intel Xeon Platinum 8259CL)."]}}